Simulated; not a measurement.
{"material": "amorphous SiO₂/largely crystalline HfO₂ with an oxide layer of 50% Ce and 50% Cs, at 3.6×10¹⁴ cations/cm²", "family": "thinner and thicker dipole layers between amorphous silica and largely crystalline hafnia", "design": {"dopant": "Ce", "codopant": "Cs", "share": 50, "cations": 4}, "added_cations_1e14_per_cm2": {"Ce": 1.81, "Cs": 1.81}, "method": "Learned potentials made this structure. NEP89 quenched the two films, and PET-MAD relaxed them, and then, with every mass set to 25 u, melted the middle of the stack at 5000 K, held it at 3200 K for 4.5 ps, cooled it to 1400 K in 9 ps and then to 100 K, and relaxed it. r²SCAN at 500 eV (PAW, Γ point, dipole correction) then relaxed it for up to 12 steps, towards 0.12 eV/Å. Atoms tagged 0 stayed where the potentials put them, and those tagged 2 moved as one body. The undoped stacks' and crystalline oxides' values were calculated beforehand in the DFT code, with the same PAW files. A threshold shift is the vacuum step of a blank, which is the same stack with a layer of HfO₂, less this stack's. The blank's layer has as many cations as this one. What HSE06 adds to the blank is taken from a blank with eight. No cell was tested for whether bonds still join the silica to the hafnia.", "check_against_measurements": "At this dose the method failed its check. With La, Al and Y, mean shifts from the blank were 0.165 V off, where predicting no shift gives 0.166, though the three came out in the measured order. From the stack with no layer, which wasn't the check's zero, they were 0.05 V off. The measured values were interpolated or scaled from other doses, and the other elements and quantities are unchecked at this one. No measured shift was compared for Ce. No measured shift was compared for Cs.", "limits": "There is no silicon channel, gate metal or fixed charge, and the layer was put at the interface by hand. The potentials have no explicit long-range electrostatics. PET-MAD's energies favour large dipoles more than r²SCAN's do, so it probably exaggerates differences between layers. The slab's free faces can set its gap. The melt's height is fixed by an assumed volume for each oxide, which the added thickness mostly repeats.", "note": "This is one small glass. Its step scatters from glass to glass by 0.6 to 1.2 V, depending on the layer, so only the mean of many is a prediction. A state's shares are as the DFT code divides it among the atoms, and another division would give other shares.", "zero_of_the_shifts": "The blank only adds HfO₂ to HfO₂, which should shift nothing, yet its vacuum step lies 0.21 ± 0.05 V from that of the stack with no layer, for an unknown cause. So the zero of these shifts is unsure by about that much, and those from the blank were mostly more negative than the measured ones.", "threshold_shift_of_all_cells_V": {"mean": -0.886, "standard_error": 0.075, "cells": 119, "mean_from_the_stack_with_no_layer": -0.658}, "r2SCAN": {"vacuum_step_hafnia_less_silica_eV": -0.301, "slab_gap_eV": 1.18, "highest_filled_state_shares": {"O": 0.9, "Si": 0.0, "Hf": 0.04, "Ce": 0.05, "Cs": 0.0}, "lowest_empty_state_shares": {"O": 0.04, "Si": 0.0, "Hf": 0.0, "Ce": 0.96, "Cs": 0.0}, "threshold_shift_V": -1.073, "largest_force_left_eV_per_angstrom": 0.119, "dopants": {"Ce": {"effective_coordination_number": 4.68, "oxygen_bond_angstrom": 2.231, "share_of_its_oxygens_on_Si": 0.6, "share_of_its_oxygens_on_Hf": 0.5}, "Cs": {"effective_coordination_number": 7.51, "oxygen_bond_angstrom": 3.244, "share_of_its_oxygens_on_Si": 0.63, "share_of_its_oxygens_on_Hf": 0.37}}, "Si_O_Si_bridges": 45, "oxygens_on_one_Si": 6, "O_O_bonds": 0}, "structure_from_the_learned_potentials": {"cell_angstrom": [10.5, 10.5, 28.0], "elements": "O O O O Si O Si O O O O O Si O O Si Si Si O Si Si O O O Si O Si O O Si O O O Si O O O O O Si Si O O Si O O O O O Si Si O O O O O O Si Si O Si O O O Si Si O O Si O O Si O Hf Hf O O O O O O O O O O O O Hf O O Hf Hf O O O Hf Hf O O Hf O Hf Hf O Hf Hf Hf Hf O O Hf O Hf O O O O O O O O O O Hf O O O O Hf Hf Hf Hf O O O O Hf O Hf O O Hf O O O O Ce Cs O O Cs Ce O", "tags": "010011110010000101000110111100010010000011101100100010111111000110101101212112222211122112221222111211121121112222121111211121222112122222212111111111111", "positions_angstrom": [[7.958, 3.794, 7.624], [6.167, 8.54, 10.028], [5.118, 6.359, 5.324], [9.864, 5.05, 6.073], [2.901, 9.674, 9.566], [0.883, 2.849, 9.814], [3.213, 4.369, 10.877], [5.023, 7.86, 12.49], [9.252, 0.925, 7.775], [0.346, 1.408, 5.642], [4.709, 4.537, 11.494], [6.62, 9.999, 7.638], [1.799, 3.466, 8.586], [5.679, 4.941, 7.412], [5.818, 0.955, 5.465], [1.859, 7.33, 11.141], [1.825, 1.175, 6.32], [6.146, 8.617, 11.677], [1.164, 7.209, 6.53], [4.845, 2.131, 6.015], [5.746, 4.946, 5.78], [6.443, 3.791, 9.673], [6.423, 2.425, 11.785], [1.703, 10.051, 6.325], [1.655, 1.909, 10.914], [2.419, 5.797, 10.896], [8.169, 6.407, 11.882], [7.161, 5.083, 11.938], [5.318, 7.782, 7.653], [0.31, 5.913, 7.104], [3.46, 8.271, 5.979], [2.647, 3.008, 11.63], [8.858, 8.914, 8.804], [5.643, 9.071, 8.587], [2.885, 8.551, 10.737], [2.117, 8.838, 8.404], [7.311, 4.863, 5.315], [4.976, 3.59, 5.263], [1.847, 2.175, 7.608], [2.095, 8.552, 6.805], [9.582, 7.512, 9.416], [10.031, 9.598, 12.993], [7.578, 0.715, 9.877], [9.296, 1.217, 6.146], [9.212, 6.244, 13.088], [3.207, 3.901, 9.294], [4.357, 10.012, 8.904], [9.771, 6.56, 8.13], [8.611, 6.597, 10.344], [6.4, 3.652, 8.096], [5.002, 7.804, 6.053], [8.697, 2.614, 5.569], [0.47, 7.61, 10.3], [8.28, 0.032, 5.596], [10.006, 0.074, 10.33], [8.577, 1.13, 12.263], [3.507, 7.762, 14.852], [8.894, 0.04, 9.117], [7.177, 1.008, 11.441], [1.683, 7.515, 12.725], [6.719, 10.214, 6.0], [3.318, 1.574, 5.742], [5.481, 2.404, 7.525], [0.736, 1.348, 12.135], [9.971, 0.31, 11.962], [8.514, 4.124, 6.127], [2.378, 0.608, 10.189], [6.064, 8.851, 5.376], [6.203, 3.957, 11.236], [6.278, 10.257, 11.991], [1.253, 4.799, 7.837], [2.275, 6.946, 14.162], [6.272, 2.473, 20.913], [8.81, 9.514, 18.25], [7.737, 2.471, 22.306], [2.081, 2.502, 17.053], [10.106, 4.186, 19.154], [1.019, 5.974, 20.916], [1.019, 9.478, 20.913], [1.022, 2.477, 20.923], [8.995, 9.487, 20.715], [3.783, 7.727, 22.672], [4.685, 9.598, 17.098], [10.103, 2.647, 17.102], [0.943, 7.199, 15.076], [6.589, 4.219, 22.735], [3.746, 9.488, 20.716], [0.851, 0.844, 17.463], [6.092, 4.485, 15.131], [3.781, 4.225, 22.682], [5.159, 7.722, 21.206], [7.742, 5.97, 22.304], [7.296, 2.353, 16.98], [1.344, 7.726, 22.725], [8.997, 2.474, 20.724], [5.153, 0.724, 21.205], [5.996, 4.03, 17.069], [3.015, 5.524, 13.914], [7.577, 7.542, 18.368], [10.403, 0.727, 21.208], [4.907, 0.782, 19.12], [5.993, 7.942, 17.171], [3.328, 9.409, 18.603], [6.594, 7.722, 22.731], [3.606, 5.946, 18.574], [6.122, 0.74, 17.536], [7.742, 9.475, 22.302], [3.498, 2.453, 18.621], [10.183, 0.792, 19.098], [2.392, 0.718, 18.879], [2.491, 5.974, 22.302], [6.269, 9.473, 20.916], [2.49, 2.475, 22.31], [9.029, 4.226, 22.679], [5.038, 6.012, 17.041], [1.337, 0.724, 22.734], [2.389, 4.196, 19.014], [6.598, 7.469, 15.272], [2.361, 7.615, 18.731], [9.705, 10.494, 16.776], [9.028, 0.723, 22.68], [10.148, 7.796, 18.938], [4.912, 4.177, 18.957], [8.865, 6.024, 18.639], [6.586, 0.724, 22.731], [2.192, 5.78, 17.045], [3.779, 0.727, 22.678], [1.341, 4.228, 22.737], [10.406, 7.727, 21.203], [8.716, 2.496, 18.532], [0.94, 7.483, 17.173], [10.405, 4.223, 21.211], [7.65, 4.445, 18.266], [8.996, 5.976, 20.719], [9.033, 7.728, 22.672], [3.749, 5.972, 20.719], [2.49, 9.478, 22.3], [3.746, 2.479, 20.724], [5.154, 4.22, 21.21], [10.149, 5.722, 17.134], [6.27, 5.97, 20.92], [0.973, 4.181, 17.594], [4.856, 7.746, 19.016], [9.48, 8.089, 16.421], [7.193, 9.623, 16.954], [4.791, 2.353, 17.025], [9.295, 8.045, 14.438], [3.525, 10.458, 13.882], [1.726, 9.465, 17.123], [7.533, 7.895, 12.224], [8.856, 3.363, 14.4], [5.103, 6.249, 14.307], [7.657, 0.702, 18.873]]}, "structure_after_r2SCAN": {"cell_angstrom": [10.5, 10.5, 28.0], "elements": "O O O O Si O Si O O O O O Si O O Si Si Si O Si Si O O O Si O Si O O Si O O O Si O O O O O Si Si O O Si O O O O O Si Si O O O O O O Si Si O Si O O O Si Si O O Si O O Si O Hf Hf O O O O O O O O O O O O Hf O O Hf Hf O O O Hf Hf O O Hf O Hf Hf O Hf Hf Hf Hf O O Hf O Hf O O O O O O O O O O Hf O O O O Hf Hf Hf Hf O O O O Hf O Hf O O Hf O O O O Ce Cs O O Cs Ce O", "tags": "010011110010000101000110111100010010000011101100100010111111000110101101212112222211122112221222111211121121112222121111211121222112122222212111111111111", "positions_angstrom": [[7.958, 3.794, 7.624], [6.192, 8.556, 10.007], [5.118, 6.359, 5.324], [9.864, 5.05, 6.073], [2.898, 9.689, 9.556], [0.866, 2.86, 9.8], [3.188, 4.383, 10.865], [4.959, 7.926, 12.401], [9.252, 0.925, 7.775], [0.346, 1.408, 5.642], [4.68, 4.556, 11.483], [6.62, 9.999, 7.638], [1.799, 3.466, 8.586], [5.679, 4.941, 7.412], [5.818, 0.955, 5.465], [1.849, 7.348, 11.07], [1.825, 1.175, 6.32], [6.121, 8.665, 11.644], [1.164, 7.209, 6.53], [4.845, 2.131, 6.015], [5.746, 4.946, 5.78], [6.42, 3.793, 9.665], [6.4, 2.451, 11.768], [1.703, 10.051, 6.325], [1.638, 1.919, 10.9], [2.406, 5.811, 10.836], [8.131, 6.436, 11.85], [7.123, 5.124, 11.877], [5.318, 7.782, 7.653], [0.31, 5.913, 7.104], [3.46, 8.271, 5.979], [2.618, 3.026, 11.616], [8.858, 8.914, 8.804], [5.643, 9.071, 8.587], [2.896, 8.555, 10.698], [2.117, 8.838, 8.404], [7.311, 4.863, 5.315], [4.976, 3.59, 5.263], [1.847, 2.175, 7.608], [2.095, 8.552, 6.805], [9.574, 7.52, 9.4], [9.952, 9.601, 12.919], [7.558, 0.73, 9.849], [9.296, 1.217, 6.146], [9.161, 6.284, 13.055], [3.208, 3.889, 9.287], [4.357, 10.012, 8.904], [9.771, 6.56, 8.13], [8.6, 6.617, 10.325], [6.4, 3.652, 8.096], [5.002, 7.804, 6.053], [8.697, 2.614, 5.569], [0.476, 7.629, 10.226], [8.28, 0.032, 5.596], [9.998, 0.1, 10.299], [8.568, 1.182, 12.213], [3.379, 7.845, 14.735], [8.877, 0.041, 9.107], [7.162, 1.043, 11.411], [1.608, 7.578, 12.619], [6.719, 10.214, 6.0], [3.318, 1.574, 5.742], [5.481, 2.404, 7.525], [0.722, 1.352, 12.116], [9.945, 0.331, 11.926], [8.514, 4.124, 6.127], [2.373, 0.627, 10.168], [6.064, 8.851, 5.376], [6.171, 3.979, 11.223], [6.268, 10.294, 11.967], [1.253, 4.799, 7.837], [2.133, 7.03, 14.07], [6.164, 2.622, 20.608], [8.718, 9.669, 17.989], [7.629, 2.62, 22.0], [1.993, 2.65, 16.741], [10.004, 4.335, 18.845], [0.911, 6.122, 20.611], [0.912, 9.627, 20.607], [0.914, 2.625, 20.617], [8.887, 9.635, 20.41], [3.675, 7.876, 22.366], [4.612, 9.738, 16.797], [10.011, 2.782, 16.817], [0.775, 7.383, 14.908], [6.482, 4.368, 22.43], [3.638, 9.636, 20.411], [0.754, 0.991, 17.161], [5.989, 4.562, 14.851], [3.674, 4.374, 22.377], [5.051, 7.87, 20.901], [7.634, 6.119, 21.999], [7.213, 2.497, 16.691], [1.237, 7.875, 22.419], [8.89, 2.623, 20.418], [5.045, 0.872, 20.9], [5.908, 4.148, 16.793], [2.835, 5.587, 13.842], [7.477, 7.706, 18.144], [10.296, 0.875, 20.902], [4.789, 0.911, 18.807], [5.93, 8.088, 16.922], [3.25, 9.581, 18.308], [6.487, 7.87, 22.426], [3.518, 6.094, 18.282], [6.04, 0.881, 17.245], [7.634, 9.624, 21.996], [3.395, 2.594, 18.314], [10.069, 0.925, 18.782], [2.276, 0.876, 18.58], [2.384, 6.122, 21.996], [6.161, 9.622, 20.611], [2.382, 2.624, 22.005], [8.921, 4.374, 22.374], [4.956, 6.151, 16.733], [1.23, 0.872, 22.429], [2.293, 4.338, 18.711], [6.629, 7.535, 15.061], [2.287, 7.779, 18.486], [9.624, 10.605, 16.467], [8.921, 0.872, 22.375], [10.072, 7.925, 18.696], [4.812, 4.323, 18.648], [8.767, 6.174, 18.346], [6.478, 0.872, 22.425], [2.097, 5.954, 16.787], [3.672, 0.875, 22.373], [1.233, 4.376, 22.431], [10.299, 7.875, 20.898], [8.62, 2.649, 18.241], [0.86, 7.651, 16.984], [10.298, 4.372, 20.905], [7.557, 4.604, 17.957], [8.888, 6.125, 20.414], [8.926, 7.876, 22.367], [3.641, 6.12, 20.414], [2.383, 9.627, 21.995], [3.639, 2.627, 20.419], [5.046, 4.369, 20.905], [10.054, 5.865, 16.843], [6.162, 6.118, 20.614], [0.883, 4.33, 17.301], [4.768, 7.89, 18.707], [9.343, 8.22, 16.338], [7.117, 9.761, 16.652], [4.699, 2.484, 16.727], [9.065, 8.119, 14.376], [3.441, 10.543, 13.883], [1.655, 9.61, 16.837], [7.488, 7.92, 12.188], [8.827, 3.504, 14.221], [4.967, 6.33, 14.161], [7.55, 0.855, 18.577]]}, "run_times": ["melt and quench of 2 cells with the learned potential PET-MAD, 64 runs (153 atoms): 3,071 to 5,132 s each on 4 vCPUs (AMD EPYC, Intel Xeon).", "r²SCAN relaxation, 125 runs (153 atoms): 310 to 4,930 s each on 16 vCPUs (AMD EPYC, Intel Xeon).", "HSE06 single point, 4 runs (153 atoms): 398 to 984 s each on 16 vCPUs (AMD EPYC, Intel Xeon).", "r²SCAN relaxation, with no result as it passed its time limit: 21,604 s on 16 vCPUs (AMD EPYC)."]}